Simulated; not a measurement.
{"formula": "Mg3Pd2Zn7", "space_group": "R-3m", "property": "orbital make-up of the electronic states", "method": {"name": "r²SCAN, with Löwdin's projections of the states", "program": "our DFT code", "known_error": "In our tests on 61 crystals, our DFT code and VASP agreed within 0.05 eV on a centre and 1 point on a share nine times in ten, but another choice of orbitals often changes a share by 10 to 60% of itself, and typically moves a centre by 0.1 eV, or by 0.3 for an early metal's d and 0.7 for a metal's p."}, "notes": ["Our DFT code projects the states on free atoms' orbitals, made orthogonal by Löwdin's method, and our own script averages over energy, so counts and shares are approximate.", "A shell's centre is the mean energy of the middle 80% of its filled states, over all its element's atoms, and its marks are the means around their 10% and 90% points. Its count includes its share of the bonds, so a formally empty shell has one too.", "In our tests against measurement (in arXiv:1505.05245 and arXiv:2007.11150), r²SCAN put the d states of Zn and Cd 1.6 to 3.2 eV too high.", "Energies are from the Fermi level, and states are counted down to −12 eV, or −17 for Zn 3d. A shell may have gaps between its marks, so its centre is a mean and needn't be a level. Weight in a distant band can pull a mark far out, and the centre too.", "Densities of states are of both spins, and are converged to about 5%, except beside narrow peaks and in dips. Those at the Fermi level are averaged over about 0.1 eV, so beside a steep edge they take in its tail."], "caution": "Some of these results are doubtful; see the notes after them.", "structure": {"cell": {"a": 5.103, "c": 25.586}, "sites": [["Mg", "3a", 0, 0, 0], ["Mg", "6c", 0, 0, 0.1461], ["Pd", "6c", 0, 0, 0.3335], ["Zn", "3b", 0, 0, 0.5], ["Zn", "18h", 0.1654, 0.8346, 0.25]], "relaxed_in": "r²SCAN", "starting_structure": "a calculated one from the Alexandria database"}, "values": {"filled_shells": {"Pd 4d": {"electrons_per_atom": 9.6, "centre_eV": -3.11, "lower_mark_eV": -4.8, "upper_mark_eV": -1.6}, "Zn 3d": {"electrons_per_atom": 10.0, "centre_eV": -7.69, "lower_mark_eV": -8.3, "upper_mark_eV": -7.2}}, "states_at_the_fermi_level_per_eV_per_atom": 0.33, "mean_states_per_eV_per_atom_in_ranges_from_the_fermi_level": {"−1.5 to 0 eV": 0.36, "−0.3 to 0 eV": 0.34, "0 to 0.3 eV": 0.27, "0 to 1.5 eV": 0.25}, "shares_at_the_fermi_level_percent": {"Pd 4d": 11, "Zn 3d": 1, "the rest": 88}, "states_at_the_fermi_level_per_eV_per_atom_of_its_element": {"Pd 4d": 0.21, "Zn 3d": 0.007}}, "ground_state": {"method": "r²SCAN", "program": "our DFT code", "energy_above_hull_meV_per_atom": 81, "magnetic_order": "none"}, "notes_on_the_results": {"notes": ["Within 1.5 eV of the Fermi level the density of states, per eV and atom and averaged over about 0.1 eV, is highest (0.47) at −1.45 eV. Within 1.5 eV of the Fermi level it is lowest (0.21) at +0.75 eV.", "The rest of the states lies in shells that aren't named, such as most elements' outer s, or in no orbital, as between the atoms. At the Fermi level it is so large that the named shells are a poor description. Most metals' empty p shells aren't projected on, so their neighbours' counts and shares take in part of that weight."]}, "run_times": {"this_property": ["Our DFT code, r²SCAN single point with density of states (12 atoms, 8×8×8 k-mesh, 15×15×15 k-mesh for the density of states): 28 s on 16 vCPUs (AMD EPYC)."]}}